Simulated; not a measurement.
{"material": "amorphous Si₅₁Ti₂₅La₁₈Zr₆ oxide", "nominal_atomic_percent": {"La": 6.19, "O": 65.64, "Si": 17.53, "Ti": 8.59, "Zr": 2.06}, "how_its_cells_were_made": "The learned potential PET-MAD-S 1.6 cooled 6 melts of about 98 atoms (starting temperature 3600 to 4200 K) at 79 to 92 K/ps, with its pressure corrected to DFT's, to 45% of their starting temperature, and then to 300 K in a few ps. VASP, in r²SCAN+rVV10 without spin, then relaxed each glass's atoms and volume at 0 K. Springs kept the hot anions from pairing. So fast a quench leaves more disorder than a real glass has, and the composition may really crystallise or unmix.", "cell": "Number 1 of 6. One cell's values scatter about the glass's.", "atoms_in_the_cell": {"La": 6, "O": 67, "Si": 18, "Ti": 9, "Zr": 2}, "structure": {"method": "A learned potential's quench, last relaxed in r²SCAN+rVV10 by our DFT code.", "cubic_cell_side_angstrom": 11.225, "positions_angstrom": {"La": [[4.9, 7.25, 7.87], [4.2, 0.79, 5.41], [5.34, 0.76, 9.94], [11.14, 9.78, 0.93], [3.68, 8.41, 4.35], [9.01, 7.59, 6.74]], "O": [[11.18, 0.48, 6.64], [5.37, 9.08, 6.57], [7.08, 10.52, 9.22], [10.41, 9.48, 6.26], [2.77, 10.27, 5.45], [9.36, 10.52, 10.84], [0.05, 10.69, 3.37], [5.36, 3.25, 9.02], [3.03, 7.01, 6.33], [1.42, 0.74, 1.3], [10.83, 7.57, 0.85], [3.51, 2.26, 2.36], [7.43, 5.44, 3.66], [10.21, 3.51, 10.87], [2.25, 1.43, 7.56], [9.68, 5.47, 5.07], [4.98, 6.01, 4.41], [9.76, 1.55, 2.04], [5.54, 0.87, 1.45], [0.89, 3.35, 2.92], [6.73, 9.82, 1.73], [2.65, 7.0, 9.2], [0.21, 3.68, 6.16], [5.71, 5.95, 9.82], [0.9, 5.54, 4.28], [5.05, 4.84, 1.43], [2.53, 5.42, 2.25], [2.94, 4.07, 4.49], [7.62, 1.06, 3.49], [5.15, 0.45, 7.71], [5.43, 3.09, 3.95], [9.47, 0.18, 8.34], [3.34, 5.17, 10.91], [3.91, 9.36, 8.97], [6.49, 0.15, 5.61], [2.38, 8.95, 2.49], [1.58, 3.26, 0.32], [5.32, 5.02, 6.88], [8.57, 4.61, 8.9], [7.18, 4.2, 10.95], [7.24, 2.85, 1.8], [8.73, 8.11, 2.22], [9.08, 0.52, 5.55], [4.79, 10.47, 3.49], [0.3, 6.34, 6.67], [6.32, 7.86, 3.37], [8.03, 9.76, 4.07], [9.65, 5.64, 2.34], [8.01, 1.55, 9.97], [8.49, 6.56, 0.07], [2.03, 8.9, 11.13], [3.22, 4.56, 8.4], [1.45, 1.34, 4.77], [1.28, 8.58, 7.64], [7.1, 7.0, 5.75], [0.62, 2.17, 9.35], [7.63, 7.29, 8.57], [1.19, 8.23, 5.03], [3.94, 7.32, 1.12], [1.28, 10.71, 9.27], [9.04, 3.37, 3.67], [4.28, 9.93, 0.87], [8.17, 9.83, 6.92], [2.97, 1.23, 10.16], [4.65, 2.72, 0.18], [4.22, 2.93, 6.49], [0.96, 4.87, 9.66]], "Si": [[6.5, 6.56, 4.35], [1.83, 4.54, 3.42], [2.47, 5.47, 9.52], [0.0, 5.16, 5.56], [5.31, 10.59, 1.98], [0.51, 3.46, 10.35], [9.46, 6.92, 1.33], [1.5, 7.51, 6.46], [1.76, 1.0, 9.08], [4.56, 3.88, 7.76], [8.97, 4.98, 3.64], [7.47, 8.9, 2.82], [7.8, 0.02, 4.69], [3.13, 8.77, 1.09], [3.7, 5.73, 1.2], [8.54, 11.19, 9.66], [9.59, 10.81, 6.83], [8.42, 2.21, 2.68]], "Ti": [[7.63, 6.02, 9.79], [5.36, 2.7, 2.04], [4.63, 4.25, 5.06], [0.92, 1.95, 6.37], [2.25, 9.03, 9.21], [8.56, 3.31, 10.15], [6.37, 10.37, 7.27], [2.74, 1.95, 0.74], [5.39, 4.32, 10.68]], "Zr": [[0.79, 10.24, 5.17], [0.37, 1.43, 2.84]]}}, "density": {"method": "The volume that VASP's r²SCAN+rVV10 gave after the learned potential's quench.", "known_error": "It was 4% from the measured density (root mean square) in 45 oxide glasses and dense films.", "g_per_cm3": 3.55}, "thermal_conductivity": {"method": "Calculated by the harmonic theory of Allen and Feldman, in r²SCAN+rVV10 without spin, by our plane-wave PAW DFT code. That relaxed the cell's atoms again at its volume, to 0.003 eV/Å, and found its force constants by perturbation theory, at 500 eV and Γ. They were interpolated to 4×4×4 wavevectors, with the long-ranged forces of the Born charges. A mode's diffusivity sums its couplings to the others by the heat flux, and we gave that sum's delta function a Gaussian's standard deviation of 1.3 meV, which is four spacings of the lower half of the modes. The modes have Bose–Einstein statistics, and the structure is frozen at every temperature. Anharmonicity, the long free paths of sound waves, any electrons' heat and a film's interfaces are left out.", "known_error": "It usually reads low, and it failed its check on films. For about 55 bulk oxide glasses at room temperature, it gave a median 0.8 of the measured value, and 0.65 to 1.1 for eight in ten. About a quarter of those were measured as diffusivities, which we multiplied by our own heat capacities. For 19 oxide and nitride films the median was 0.8 too, but that range was 0.5 to 1.6, and it predicted the changes between one laboratory's films no better than assuming none. In–Zn and In–Ga–Zn oxides read 0.45 to 0.75, and no oxide of Hf or Zr could be checked. Other temperatures are nearly unchecked, and the cold values can be much lower still, as Si₃N₄'s was at 100 K.", "at_300_k_w_per_m_k": 0.765, "along_x_y_and_z_at_300_k_w_per_m_k": [0.676, 0.865, 0.754], "by_temperature_w_per_m_k": {"100 K": 0.394, "150 K": 0.534, "200 K": 0.635, "250 K": 0.709, "300 K": 0.765, "400 K": 0.841, "500 K": 0.889, "600 K": 0.919}}, "dielectric_response": {"method": "Perturbation theory in r²SCAN+rVV10 by our DFT code, on a shifted 2×2×2 mesh, with the ions' part from the harmonic modes at Γ. One soft mode can dominate that part in a cell.", "known_error": "These weren't themselves checked against measurements. In 356 oxide cells both constants were a median 2% above those of a method in VASP, whose static constant erred by about 25% against measured oxides. That one was 1.6 to 1.8 times too high for five of nine films with much La or Zr, and only 0.4 to 0.6 of the four highest measured constants, those of Nb₂O₅, SrTa₂O₆, LaLuO₃ and a bismuth borate.", "electronic_dielectric_constant": 3.22, "static_dielectric_constant": 11.2, "mean_born_charges_e": {"La": 4.11, "O": -2.01, "Si": 3.53, "Ti": 4.19, "Zr": 4.56}}, "run_times": ["r²SCAN+rVV10 relaxation, perturbation theory with a field and Allen–Feldman sums in our DFT code (102 atoms): 585 s on 16 vCPUs (AMD EPYC)."]}